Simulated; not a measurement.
{"formula": "Sr2AgZn", "space_group": "P2_1/m", "property": "optical response and colour of a metal", "method": {"name": "r²SCAN", "program": "dft", "known_error": "In our tests on 21 metals, its reflectance near 633 nm missed the measured one by 4 percentage points in the median, but by 19 to 28 in copper, TiN and AuAl₂, and in an earlier test by 38 in VN."}, "notes": ["The spectrum is that of independent particles, without local fields or spin–orbit coupling. The free electrons' damping isn't calculated, but taken as 0.1 eV. The transitions between bands are smeared by 0.1 eV, and their lifetimes, which would smooth peaks and dips, are left out.", "A reflectance is a flat surface's at normal incidence, and the colour is that of its mirror reflection in daylight. They and ε are means over polarisations. The film is free-standing and has that mean ε, and the sunlight is AM1.5G. The sphere is far smaller than the wavelength, and a value for a range is a mean over photon energy.", "r²SCAN puts the filled d bands of Ag too high, so any transitions from them begin too low, in a true metal by some tenths of an eV.", "The lowest plasmon is taken as the first energy at which ε₁ rises through zero with an ε₂ under 2, or under 5 if that zero is sharp. The strongest peak of energy loss can lie far higher."], "values": {"unscreened_plasma_energy_of_free_electrons_eV": 3.74, "least_unscreened_plasma_energy_over_polarisations_eV": 2.87, "polarisation_of_plasmon_and_onset": "in the direction in which the crystal conducts best", "lowest_plasmon_eV": 4.28, "interband_onset_eV": null, "width_of_clear_window_above_plasmon_eV": 0.0, "reflectance_percent": {"450 nm": 58, "550 nm": 68, "633 nm": 69, "650 nm": 69}, "permittivity_at_633_nm": {"ε1": -9.4, "ε2": 8.2}, "interband_ε2": {"0.5 eV": 71, "0.75 eV": 50, "1 eV": 28, "1.25 eV": 19, "1.5 eV": 13, "2 eV": 7.7, "3 eV": 3.9, "5 eV": 2.3}, "plasmonic_quality_−ε1/ε2_at_633_nm": 1.1, "colour_CIELAB": {"L*": 85, "a*": 0, "b*": 8, "C*": 8}, "sunlight_absorbed_by_an_opaque_piece_percent": 29, "daylight_through_a_10_nm_film_percent": 49, "width_of_hyperbolic_range_eV": 0.0, "absorption_of_a_small_sphere_in_water_um2_per_um3": {"400 to 700 nm": 44, "700 to 1350 nm": 5.4}, "mean_interband_ε2_from_800_to_2500_nm": 34}, "structure": {"cell": {"a": 6.373, "b": 4.618, "c": 9.112, "beta": 109.29}, "sites": [["Sr", "2e", 0.2126, 0.25, 0.4294], ["Sr", "2e", 0.7136, 0.25, 0.9286], ["Ag", "2e", 0.1616, 0.25, 0.7801], ["Zn", "2e", 0.6585, 0.25, 0.2799]], "relaxed_in": "r²SCAN", "starting_structure": "a calculated one from the Alexandria database"}, "ground_state": {"method": "r²SCAN", "program": "dft", "energy_above_hull_meV_per_atom": 6, "magnetic_order": "none"}, "notes_on_the_results": {"notes": ["The free electrons' plasma energy is 3.74 eV (4.6 along b, 3.6 at 41° from c and 2.9 at 22° from a). The plasmon is given for light polarised in the direction in which the crystal conducts best. With the transitions between bands, the lowest plasmon lies at 4.28 eV, where that polarisation's ε₁ rises through zero and ε₂, with the free electrons' part, is 1.6.", "Up to 8 eV, the mean ε₂ of the transitions between bands has a local peak of 3.2 at 5.8 eV. For light polarised in the direction in which the crystal conducts best, the ε₂ of the transitions between bands is already over 1 at 0.3 eV, the lowest energy that is looked at, so no onset is given. It is over 1 at the plasmon, so no clear window, in which it would stay under 1, opens there.", "At 633 nm, depending on the polarisation, the reflectance runs from 65 to 75%, a contrast of 10 points.", "Between 0.5 and 5 eV, a small sphere of it in water absorbs with its most prominent peak at 3.39 eV, where its cross-section for each volume is 143 μm² per μm³ and ε is −3.1 + 1.6i for the polarisation that absorbs most. The sphere's plasmon needs ε₁ near −3.5 and a small ε₂.", "From 4.14 eV to 4.87 eV, ε₁ is negative for one polarisation and positive for another, and that is the widest of several such stretches. But to count as hyperbolic it has to be larger in size than ε₂ in both, and no such range is 0.05 eV wide. Within that stretch it comes nearest at 4.70 eV, where ε is −0.54 + 1.3i at 23° from a and 0.79 + 2.0i at 42° from c."]}, "run_times": {"this_property": ["r²SCAN single point with independent-particle optics (8 atoms, 240 k-points, 120-point k-mesh for the optics, 141 bands, k·p interpolation between the k-points): 2.4 min on 4 vCPUs (AMD EPYC)."]}}